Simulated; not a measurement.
{"formula": "Ag5Pd2F12", "space_group": "P-1", "property": "orbital make-up of the electronic states", "method": {"name": "r²SCAN, with Löwdin's projections of the states", "program": "our DFT code", "known_error": "In our tests on 61 crystals, our DFT code and VASP agreed within 0.05 eV on a centre and 1 point on a share nine times in ten, but another choice of orbitals often changes a share by 10 to 60% of itself, and typically moves a centre by 0.1 eV, or by 0.3 for an early metal's d and 0.7 for a metal's p."}, "notes": ["Our DFT code projects the states on free atoms' orbitals, made orthogonal by Löwdin's method, and our own script averages over energy, so counts and shares are approximate.", "A shell's centre is the mean energy of the middle 80% of its filled states, over all its element's atoms, and its marks are the means around their 10% and 90% points. Its count includes its share of the bonds, so a formally empty shell has one too.", "What a shell has below the lowest energy that is counted, as in the 2s bands of N, O and F, is left out, so its count can be short.", "Energies are from the valence-band top, and states are counted down to −12 eV. A shell may have gaps between its marks, so its centre is a mean and needn't be a level. Weight in a distant band can pull a mark far out, and the centre too.", "The shares of the highest filled and the lowest empty state are means over any states that are degenerate with them. Those within 0.3 eV can differ, since a flatter band nearby can outweigh that state.", "The rest of the states lies in shells that aren't named, such as most elements' outer s, or in no orbital, as between the atoms. Most metals' empty p shells aren't projected on, so their neighbours' counts and shares take in part of that weight.", "The remaining notes are on the crystal's structure and ground state.", "r²SCAN can choose the wrong magnetic order, or give one to a crystal that really has none."], "caution": "The crystal's structure or ground state is in some doubt; see the notes after the results.", "values": {"filled_shells": {"Ag 4d": {"electrons_per_atom": 9.8, "centre_eV": -1.35, "lower_mark_eV": -3.7, "upper_mark_eV": -0.4}, "Pd 4d": {"electrons_per_atom": 8.0, "centre_eV": -3.51, "lower_mark_eV": -6.8, "upper_mark_eV": -1.3}, "F 2p": {"electrons_per_atom": 5.6, "centre_eV": -4.3, "lower_mark_eV": -6.3, "upper_mark_eV": -1.6}}, "shares_within_0.3_eV_of_the_valence_band_top_percent": {"Ag 4d": 70, "F 2p": 27, "Pd 4d": 2, "the rest": 1}, "shares_within_0.3_eV_of_the_conduction_band_bottom_percent": {"Pd 4d": 41, "F 2p": 35, "Ag 4d": 19, "the rest": 5}, "shares_of_the_highest_filled_state_percent": {"Ag 4d": 62, "F 2p": 36, "Pd 4d": 1, "the rest": 1}, "shares_of_the_lowest_empty_state_percent": {"Pd 4d": 54, "F 2p": 36, "Ag 4d": 4, "the rest": 6}}, "structure": {"cell": {"a": 6.393, "b": 6.991, "c": 7.39, "alpha": 74.31, "beta": 89.75, "gamma": 62.83}, "sites": [["Ag", "1a", 0, 0, 0], ["Ag", "2i", 0.2937, 0.4144, 0.1059], ["Ag", "2i", 0.3015, 0.3963, 0.7103], ["Pd", "2i", 0.2527, 0.0004, 0.4971], ["F", "2i", 0.0153, 0.0084, 0.6749], ["F", "2i", 0.0956, 0.3285, 0.4039], ["F", "2i", 0.0987, 0.2637, 0.9472], ["F", "2i", 0.3626, 0.7359, 0.0545], ["F", "2i", 0.4237, 0.6726, 0.5909], ["F", "2i", 0.4873, 0.9935, 0.313]], "relaxed_in": "r²SCAN", "starting_structure": "a calculated one from the Alexandria database"}, "ground_state": {"method": "r²SCAN", "program": "our DFT code", "energy_above_hull_meV_per_atom": 53, "magnetic_order": "antiferromagnetic"}, "notes_on_the_results": {"notes": ["The remaining notes are on the crystal's structure and ground state.", "The crystal's relaxation began in space group C2/m with 19 atoms in the primitive cell, and didn't keep that symmetry.", "Without a U, the gap in r²SCAN of a compound with moments on an open d shell can be several times too narrow."]}, "run_times": {"this_property": ["Our DFT code, r²SCAN single point with density of states (38 atoms, 60 k-points, 336-point k-mesh for the density of states, spin-polarised): 3.6 min on 16 vCPUs (AMD EPYC)."]}}